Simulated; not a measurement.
{"formula": "Ca6Ag2AuN", "space_group": "P2_1/c", "property": "relaxed structure and formation energy", "method": {"name": "r²SCAN", "program": "dft", "known_error": "On alloys and other crystals with few anions or none in our tests, it missed measured formation enthalpies by 0.05 eV per atom and volumes by 1.5% on average. Its competing phases and elements may have used any of our builds. Put on one zero, their energies agreed within 0.13 meV per atom in nine of ten, but about one magnetic run in fifty ended in another state."}, "notes": ["A learned potential took the relaxation's first steps, and DFT finished it. No distortion of lower symmetry was looked for, except any that an order of spins or orbitals brings, so the crystal may be unstable against one.", "The values with spin–orbit coupling rest on a further run, with no atom moved. All the others leave it out.", "The hull is built from a list of measured and predicted phases of these elements, in the same method. Most of those were relaxed by a learned potential and then loosely by DFT, which in a few left the potential's cell as it was.", "In our tests the cohesive energies of 22 transition metals missed by 0.4 eV per atom on average, and a compound carries its elements' errors in proportion.", "The states at the Fermi level are averaged over about 0.1 eV.", "A label such as Ca1 counts that element's sites, in the structure's order.", "The formation energy is relative to fcc Ca, fcc Ag, fcc Au and N₂ molecules.", "Our list of phases has no other structure of this formula, so none was compared."], "values": {"formation_energy_eV_per_atom": -0.529, "energy_above_hull_meV_per_atom": 60, "cohesive_energy_eV_per_atom": 3.17, "band_gap_eV": 0.0, "states_at_fermi_level_per_eV_per_atom": 0.3, "unenhanced_sommerfeld_coefficient_mJ_per_K2_per_mol_of_atoms": 0.71, "density_g_per_cm3": 4.14, "volume_Å3_per_atom": 26.74, "magnetic_order": "none", "formation_energy_with_spin_orbit_eV_per_atom": -0.529, "band_gap_with_spin_orbit_eV": 0.0, "states_at_fermi_level_with_spin_orbit_per_eV_per_atom": 0.31, "dimensions_of_bonding": 3, "is_polar": false, "nearest_neighbours_Å": {"Ca–N": 2.43, "Ca–Au": 2.91, "Ca–Ag": 3.06}, "neighbours": {"Ca1": "1 N at 2.46 Å, 1 Au at 2.93 Å, 3 Ag (1 at 3.06, 1 at 3.25 and 1 at 3.48 Å) and 4 Ca (1 at 3.45, 2 at 3.46 and 1 at 3.54 Å)", "Ca2": "1 N at 2.48 Å, 1 Au at 2.92 Å, 3 Ag (1 at 3.15, 1 at 3.29 and 1 at 3.58 Å) and 4 Ca at 3.45 to 3.54 Å", "Ca3": "1 N at 2.43 Å, 1 Au at 2.91 Å and 2 Ag at 3.09 and 3.11 Å", "Ag": "8 Ca at 3.06 to 3.58 Å", "Au": "6 Ca (2 at 2.91, 2 at 2.92 and 2 at 2.93 Å) [octahedron, angles 87 to 93°]", "N": "6 Ca (2 at 2.43, 2 at 2.46 and 2 at 2.48 Å) [NCa₆ octahedron]"}, "lowest_mixture_of_other_formulas": [{"formula": "Ca5AgAu2", "space_group": "I4/mcm", "share_of_atoms": 0.4, "formation_energy_eV_per_atom": -0.569, "structure_is_from": "Alexandria"}, {"formula": "CaAg", "space_group": "Cmcm", "share_of_atoms": 0.3, "formation_energy_eV_per_atom": -0.306, "structure_is_from": "the Materials Project"}, {"formula": "Ca2N", "space_group": "R-3m", "share_of_atoms": 0.3, "formation_energy_eV_per_atom": -0.897, "structure_is_from": "the Materials Project"}], "energy_above_that_mixture_meV_per_atom": 60}, "structure": {"cell": {"a": 6.952, "b": 7.561, "c": 12.137, "beta": 123.04}, "sites": [["Ca", "4e", 0.1592, 0.1681, 0.451], ["Ca", "4e", 0.2876, 0.7163, 0.4465], ["Ca", "4e", 0.384, 0.0288, 0.272], ["Ag", "4e", 0.2088, 0.0864, 0.7478], ["Au", "2a", 0, 0, 0], ["N", "2d", 0.5, 0, 0.5]], "relaxed_in": "r²SCAN", "before_relaxation": {"source": "a calculated one from the Alexandria database", "space_group": "P2_1/c", "cell": {"a": 6.981, "b": 7.669, "c": 12.132, "beta": 122.72}, "sites": [["Ca", "4e", 0.1573, 0.166, 0.4513], ["Ca", "4e", 0.2903, 0.7163, 0.4464], ["Ca", "4e", 0.3868, 0.0289, 0.2723], ["Ag", "4e", 0.2054, 0.0905, 0.7479], ["Au", "2a", 0, 0, 0], ["N", "2d", 0.5, 0, 0.5]]}}, "notes_on_the_results": {"notes": ["No lower state came from starting with parallel spins."]}, "run_times": {"relaxation_and_ground_state": ["The learned potential PET-MAD, first guess at the structure, which DFT may not use (20 atoms): 10 s on 4 vCPUs (AMD EPYC).", "r²SCAN single point, 5 runs (20 atoms): from 12 s (24 k-points, spin-polarised) to 41 s (168 k-points) on 16 vCPUs, summing to 94 s.", "r²SCAN relaxation (20 atoms, 72 k-points, 5 steps): 35 s on 16 vCPUs (Intel Xeon).", "r²SCAN single point with band energies (20 atoms, 90 k-points, bands at 160 k-points): 18 s on 16 vCPUs (AMD EPYC).", "r²SCAN single point with density of states (20 atoms, 36 k-points, 288-point k-mesh for the density of states): 13 s on 16 vCPUs (AMD EPYC).", "r²SCAN+SOC single point with density of states (20 atoms, 36 k-points, 288-point k-mesh for the density of states): 2.4 min on 16 vCPUs (Intel Xeon).", "Together these used 82 vCPU-minutes."]}}